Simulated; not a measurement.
{"material": "Bi(0001) on Ta₃N₅(011) (pseudobrookite structure)", "family": "metal films on covalent crystals", "design": {"metal": "Bi(0001)", "substrate": "Ta3N5(011)"}, "interface": "Bi(0001) on Ta₃N₅(011) (pseudobrookite structure)", "metal_structure": "α-arsenic", "model": "A clean film on a clean face, at 0 K. It is strained to a common cell with at least six of its atoms to a layer, and never to a smaller one or a multiple of that, even where the two lattices match, so it usually meets the face at many different sites. The work of adhesion is the work to part them, or twice the metal's surface energy if that is less. The contact angle follows from it by the Young–Dupré equation.", "method": "r²SCAN+rVV10 with PAW at 450 eV, in the DFT code. The learned potential PET-MAD searched for the face's reconstruction and the film's placing, and DFT relaxed the lowest that it found, with the ceramic's lower half held and the film's outer layers rigid. There is no dipole correction. Each material's crystal and surface energy, and an insulator's band edges, were calculated once beforehand, and aren't among this design's timed runs.", "check_against_measurements": {"summary": "This method failed its check. The work of adhesion was compared with published wetting, mostly read at second hand. Nearly all is of liquid drops, whose works were divided by 0.78, the median ratio of the liquids' measured tensions to the calculated surface energies. On 27 pairs, changes were 0.65 J/m² off, where 0.45 was allowed and predicting none gives 0.61, and the values were 0.7 J/m² too high on average, perhaps because the measured faces were oxidised. Changes of metal on one crystal were 0.44 off, against 0.70, and changes of crystal 0.92, against 0.36. The angle was not scored, and the height and the barrier are unchecked. Only six of the listed crystals were compared, and no film of Sb, Bi or a compound.", "properties": {}}, "warnings": ["A barrier below about 1 eV may be no barrier at all, since r²SCAN's Fermi level stops near its own conduction edge, which lies up to 0.8 eV below HSE06's.", "There is no spin–orbit coupling, which weakens the bonds of metallic bismuth, and lowers the conduction edge of a compound of lead or bismuth."], "caution": "Some of these results are doubtful; see the notes after them.", "work_of_adhesion_J_per_m2": 0.46, "work_to_part_J_per_m2": 0.46, "work_to_part_before_sides_relax_J_per_m2": 0.6, "work_to_part_by_PET_MAD_J_per_m2": 0.35, "given_back_as_sides_relax_J_per_m2": {"film": 0.08, "ceramic": 0.06}, "contact_angle_degrees": 62, "metal_surface_energy_J_per_m2": 0.31, "ceramic_surface_energy_mean_of_both_faces_J_per_m2": 1.81, "first_layer_above_highest_ceramic_atom_angstrom": 1.67, "first_layer_to_nearest_ceramic_atom": {"Bi–N": {"least_angstrom": 2.27, "mean_angstrom": 2.94, "film_atoms": 6, "film_atoms_near_the_least": 1, "near_means_within_angstrom": 0.35}, "Bi–Ta": {"least_angstrom": 3.24, "mean_angstrom": 3.59, "film_atoms": 6, "film_atoms_near_the_least": 4, "near_means_within_angstrom": 0.35}}, "in_the_top_angstrom_of_a_cell_of_the_bare_face": "2 N and 1 Ta", "area_angstrom2": 112.2, "film_principal_strains": [0.0695, -0.0118], "angle_as_laid_between_film_shortest_in_plane_bond_and_face_shortest_repeat_degrees": 32.0, "k_mesh": [3, 2, 1], "electron_barrier_with_HSE06_edges_eV": -0.04, "ceramic_HSE06_gap_on_its_mesh_eV": 2.29, "barrier_range_over_the_middle_atoms_eV": 0.94, "barrier_definition": "The bulk's HSE06 conduction edge, lined up on the electrostatic potential at the slab's middle atoms, less the slab's r²SCAN+rVV10 Fermi level. The range is the span of those atoms' line-ups. That span is between single sites of a thin, relaxed slab, and isn't the mean's error. In 173 test designs the innermost atoms alone moved the mean by at most about 0.25 eV.", "bulk_HSE06_and_r2SCAN_edges_seconds_on_16_CPUs": 50, "crystals": ["Ta₃N₅ is indexed in Cmcm, with a = 3.869 Å, b = 10.242 Å, c = 10.269 Å, as DFT relaxed it. It started from the Crystallography Open Database's entry 1005006, which PET-MAD relaxed first.", "Bi is indexed in R-3m, with a = 4.521 Å, c = 12.034 Å, as DFT relaxed it. It started from the Crystallography Open Database's entry 9009658, which PET-MAD relaxed first."], "structure_relaxed_by_PET_MAD": {"cell_angstrom": [[7.737, 0.0, 0.0], [0.0, 14.504, 0.0], [0.0, 0.0, 33.899]], "elements": ["N", "N", "Ta", "Ta", "N", "N", "N", "N", "Ta", "Ta", "N", "N", "Ta", "Ta", "N", "N", "N", "N", "Ta", "Ta", "N", "N", "Ta", "Ta", "N", "N", "N", "N", "Ta", "Ta", "N", "N", "N", "N", "Ta", "Ta", "N", "N", "N", "N", "Ta", "Ta", "N", "N", "Ta", "Ta", "N", "N", "N", "N", "Ta", "Ta", "N", "N", "Ta", "Ta", "N", "N", "N", "N", "Ta", "Ta", "N", "N", "N", "N", "Ta", "Ta", "N", "N", "N", "N", "Ta", "Ta", "N", "N", "Ta", "Ta", "N", "N", "N", "N", "Ta", "Ta", "N", "N", "Ta", "Ta", "N", "N", "N", "N", "Ta", "Ta", "N", "N", "Bi", "Bi", "Bi", "Bi", "Bi", "Bi", "Bi", "Bi", "Bi", "Bi", "Bi", "Bi", "Bi", "Bi", "Bi", "Bi", "Bi", "Bi", "Bi", "Bi", "Bi", "Bi", "Bi", "Bi", "Bi", "Bi", "Bi", "Bi", "Bi", "Bi", "Bi", "Bi", "Bi", "Bi", "Bi", "Bi"], "positions_angstrom": [[3.867, 0.486, 5.5], [7.736, 0.486, 5.5], [1.933, 0.305, 6.056], [5.802, 0.305, 6.056], [7.736, 6.814, 6.424], [3.868, 6.814, 6.424], [1.934, 9.302, 6.699], [5.802, 9.302, 6.699], [7.737, 8.591, 7.091], [3.868, 8.591, 7.091], [1.933, 13.097, 6.981], [5.802, 13.097, 6.981], [1.934, 11.202, 7.47], [5.802, 11.202, 7.47], [7.736, 3.656, 7.608], [3.868, 3.656, 7.608], [7.737, 10.793, 7.864], [3.868, 10.793, 7.864], [1.933, 3.276, 8.118], [5.802, 3.276, 8.118], [1.933, 1.162, 7.839], [5.802, 1.162, 7.839], [7.736, 5.824, 8.02], [3.868, 5.824, 8.02], [1.934, 5.338, 8.497], [5.802, 5.338, 8.497], [7.737, 7.782, 8.84], [3.868, 7.782, 8.84], [1.934, 14.047, 8.973], [5.802, 14.047, 8.973], [1.934, 11.832, 9.39], [5.802, 11.832, 9.39], [7.737, 13.71, 9.492], [3.868, 13.71, 9.492], [7.737, 11.438, 9.862], [3.868, 11.438, 9.862], [1.933, 3.105, 10.029], [5.802, 3.105, 10.029], [7.737, 5.566, 10.435], [3.868, 5.566, 10.435], [1.934, 5.056, 10.703], [5.803, 5.056, 10.703], [0.0, 9.701, 10.712], [3.869, 9.701, 10.712], [0.0, 7.664, 10.85], [3.869, 7.664, 10.85], [1.934, 0.124, 11.139], [5.803, 0.124, 11.139], [1.934, 7.185, 11.331], [5.803, 7.185, 11.331], [-0.002, 14.174, 11.66], [3.868, 14.177, 11.647], [-0.001, 12.123, 11.798], [3.88, 12.124, 11.795], [1.931, 2.192, 11.8], [5.8, 2.194, 11.802], [7.734, 1.736, 12.087], [3.866, 1.741, 12.086], [1.933, 4.168, 12.466], [5.804, 4.174, 12.472], [7.732, 10.39, 12.61], [3.876, 10.388, 12.607], [7.731, 8.092, 12.998], [3.874, 8.092, 13.0], [1.934, 10.026, 13.094], [5.803, 10.023, 13.11], [1.934, 7.79, 13.477], [5.807, 7.786, 13.517], [7.731, 14.031, 13.681], [3.869, 14.05, 13.663], [1.928, 1.947, 14.04], [5.797, 1.952, 14.04], [7.729, 1.492, 14.52], [3.864, 1.511, 14.522], [1.925, 6.144, 14.631], [5.811, 6.135, 14.687], [1.925, 4.001, 14.369], [5.8, 4.003, 14.375], [7.732, 11.053, 14.646], [3.871, 11.053, 14.632], [7.735, 3.647, 14.923], [3.862, 3.647, 14.927], [1.933, 10.645, 15.022], [5.798, 10.644, 15.045], [1.944, 8.718, 15.484], [5.815, 8.689, 15.487], [7.735, 13.196, 15.425], [3.87, 13.187, 15.374], [1.955, 12.531, 15.789], [5.792, 12.518, 15.814], [7.72, 0.496, 16.125], [3.86, 0.494, 16.116], [1.973, 7.021, 16.361], [5.76, 7.007, 16.414], [7.761, 6.812, 17.075], [3.849, 6.838, 16.951], [8.357, 2.155, 18.457], [12.241, -0.152, 18.674], [8.194, 7.06, 19.294], [12.232, 4.663, 18.688], [8.214, 12.075, 18.694], [12.187, 9.657, 18.734], [9.622, 4.362, 20.237], [13.566, 2.209, 20.162], [9.576, 9.837, 20.258], [13.083, 7.139, 20.402], [9.589, -0.085, 20.156], [13.43, 11.943, 20.366], [10.568, 2.304, 22.775], [6.699, -0.113, 22.775], [10.568, 7.139, 22.775], [6.699, 4.721, 22.775], [10.568, 11.973, 22.775], [6.699, 9.556, 22.775], [7.989, 2.304, 24.388], [11.857, -0.113, 24.388], [7.989, 7.139, 24.388], [11.857, 4.721, 24.388], [7.989, 11.973, 24.388], [11.857, 9.556, 24.388], [9.278, 4.721, 26.786], [13.147, 2.304, 26.786], [9.278, 9.556, 26.786], [13.147, 7.139, 26.786], [9.278, -0.113, 26.786], [13.147, 11.973, 26.786], [10.568, 2.304, 28.399], [6.699, -0.113, 28.399], [10.568, 7.139, 28.399], [6.699, 4.721, 28.399], [10.568, 11.973, 28.399], [6.699, 9.556, 28.399]]}, "structure_relaxed_by_DFT": {"cell_angstrom": [[7.737, 0.0, 0.0], [0.0, 14.504, 0.0], [0.0, 0.0, 33.899]], "elements": ["N", "N", "Ta", "Ta", "N", "N", "N", "N", "Ta", "Ta", "N", "N", "Ta", "Ta", "N", "N", "N", "N", "Ta", "Ta", "N", "N", "Ta", "Ta", "N", "N", "N", "N", "Ta", "Ta", "N", "N", "N", "N", "Ta", "Ta", "N", "N", "N", "N", "Ta", "Ta", "N", "N", "Ta", "Ta", "N", "N", "N", "N", "Ta", "Ta", "N", "N", "Ta", "Ta", "N", "N", "N", "N", "Ta", "Ta", "N", "N", "N", "N", "Ta", "Ta", "N", "N", "N", "N", "Ta", "Ta", "N", "N", "Ta", "Ta", "N", "N", "N", "N", "Ta", "Ta", "N", "N", "Ta", "Ta", "N", "N", "N", "N", "Ta", "Ta", "N", "N", "Bi", "Bi", "Bi", "Bi", "Bi", "Bi", "Bi", "Bi", "Bi", "Bi", "Bi", "Bi", "Bi", "Bi", "Bi", "Bi", "Bi", "Bi", "Bi", "Bi", "Bi", "Bi", "Bi", "Bi", "Bi", "Bi", "Bi", "Bi", "Bi", "Bi", "Bi", "Bi", "Bi", "Bi", "Bi", "Bi"], "positions_angstrom": [[3.867, 0.486, 5.5], [7.736, 0.486, 5.5], [1.933, 0.305, 6.056], [5.802, 0.305, 6.056], [7.736, 6.814, 6.424], [3.868, 6.814, 6.424], [1.934, 9.302, 6.699], [5.802, 9.302, 6.699], [7.737, 8.591, 7.091], [3.868, 8.591, 7.091], [1.933, 13.097, 6.981], [5.802, 13.097, 6.981], [1.934, 11.202, 7.47], [5.802, 11.202, 7.47], [7.736, 3.656, 7.608], [3.868, 3.656, 7.608], [7.737, 10.793, 7.864], [3.868, 10.793, 7.864], [1.933, 3.276, 8.118], [5.802, 3.276, 8.118], [1.933, 1.162, 7.839], [5.802, 1.162, 7.839], [7.736, 5.824, 8.02], [3.868, 5.824, 8.02], [1.934, 5.338, 8.497], [5.802, 5.338, 8.497], [7.737, 7.782, 8.84], [3.868, 7.782, 8.84], [1.934, 14.047, 8.973], [5.802, 14.047, 8.973], [1.934, 11.832, 9.39], [5.802, 11.832, 9.39], [7.737, 13.71, 9.492], [3.868, 13.71, 9.492], [7.737, 11.438, 9.862], [3.868, 11.438, 9.862], [1.933, 3.105, 10.029], [5.802, 3.105, 10.029], [7.737, 5.566, 10.435], [3.868, 5.566, 10.435], [1.934, 5.056, 10.703], [5.803, 5.056, 10.703], [0.0, 9.701, 10.712], [3.869, 9.701, 10.712], [0.0, 7.664, 10.85], [3.869, 7.664, 10.85], [1.934, 0.124, 11.139], [5.803, 0.124, 11.139], [1.934, 7.185, 11.331], [5.803, 7.185, 11.331], [-0.004, 14.159, 11.666], [3.869, 14.161, 11.652], [-0.004, 12.119, 11.794], [3.87, 12.12, 11.791], [1.928, 2.179, 11.79], [5.798, 2.185, 11.794], [7.731, 1.731, 12.11], [3.864, 1.737, 12.111], [1.922, 4.182, 12.442], [5.807, 4.188, 12.45], [7.726, 10.378, 12.62], [3.872, 10.376, 12.618], [7.731, 8.104, 12.976], [3.871, 8.105, 12.979], [1.93, 9.982, 13.106], [5.8, 9.981, 13.123], [1.929, 7.784, 13.438], [5.803, 7.779, 13.478], [7.72, 14.027, 13.674], [3.876, 14.036, 13.648], [1.919, 1.964, 13.991], [5.793, 1.967, 13.995], [7.721, 1.482, 14.461], [3.853, 1.511, 14.459], [1.91, 6.157, 14.607], [5.792, 6.142, 14.65], [1.918, 4.03, 14.337], [5.797, 4.032, 14.349], [7.726, 11.041, 14.654], [3.87, 11.04, 14.637], [7.727, 3.648, 14.883], [3.851, 3.655, 14.874], [1.928, 10.636, 15.017], [5.791, 10.624, 15.052], [1.923, 8.73, 15.498], [5.817, 8.688, 15.479], [7.727, 13.213, 15.431], [3.862, 13.221, 15.377], [1.948, 12.56, 15.752], [5.787, 12.545, 15.794], [7.713, 0.514, 16.094], [3.83, 0.519, 16.068], [1.938, 7.033, 16.348], [5.734, 7.008, 16.395], [7.719, 6.823, 17.045], [3.818, 6.868, 16.92], [8.315, 2.12, 18.453], [12.235, -0.16, 18.715], [8.23, 7.0, 19.247], [12.273, 4.581, 18.576], [8.158, 12.117, 18.672], [12.216, 9.701, 18.639], [9.654, 4.3, 20.155], [13.547, 2.222, 20.233], [9.559, 9.856, 20.126], [13.065, 7.105, 20.289], [9.55, -0.083, 20.188], [13.394, 11.955, 20.394], [10.657, 2.262, 22.605], [6.788, -0.155, 22.605], [10.657, 7.097, 22.605], [6.788, 4.679, 22.605], [10.657, 11.931, 22.605], [6.788, 9.514, 22.605], [8.078, 2.262, 24.218], [11.947, -0.155, 24.218], [8.078, 7.097, 24.218], [11.947, 4.679, 24.218], [8.078, 11.931, 24.218], [11.947, 9.514, 24.218], [9.368, 4.679, 26.616], [13.236, 2.262, 26.616], [9.368, 9.514, 26.616], [13.236, 7.097, 26.616], [9.368, -0.155, 26.616], [13.236, 11.931, 26.616], [10.657, 2.262, 28.229], [6.788, -0.155, 28.229], [10.657, 7.097, 28.229], [6.788, 4.679, 28.229], [10.657, 11.931, 28.229], [6.788, 9.514, 28.229]]}, "notes_on_the_results": {"known_limit": "The work to part is the strained film's, while the metal's surface energy is the unstrained one. The contact angle, the cap on the work of adhesion and any interface energy therefore mix the two, and may be biased where the strain changes the film's area by over 5%, as it does in this cell. The size of that bias wasn't calculated. The size of a negative barrier is unsure. Such a value says only that this method finds no barrier, with r²SCAN+rVV10's Fermi level above even HSE06's bulk conduction edge. Electrons can then enter the ceramic and bend its bands over 1 to 3 nm, so the value depends on the depth at which it's read, which here is the middle of a thin slab. On TiO₂ and titanates, and less so on NaTaO₃ and WO₃, a negative value may come more from the line-up than from bending, as it depends on which atoms place the edge. Which atoms place the edge correctly wasn't established."}, "run_times": ["search of a film's placings with PET-MAD (132 atoms): 143 s on 16 vCPUs (AMD EPYC).", "r²SCAN+rVV10 relaxation of a slab, 5 runs (36 to 132 atoms): 60 to 595 s each on 16 vCPUs (Intel Xeon).", "r²SCAN+rVV10 levels of a slab (132 atoms): 232 s on 16 vCPUs (Intel Xeon)."]}